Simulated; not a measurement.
{"material": "amorphous SiO₂/largely crystalline HfO₂ with an oxide layer of 75% Ba and 25% Mg", "family": "dipole layers between amorphous silica and largely crystalline hafnia", "design": {"dopant": "Ba", "codopant": "Mg", "share": 25}, "added_cations_1e14_per_cm2": {"Ba": 5.44, "Mg": 1.81}, "method": "Learned potentials made this structure. NEP89 quenched the two films, and PET-MAD relaxed them, and then, with every mass set to 25 u, melted the middle of the stack at 5000 K, held it at 3200 K for 4.5 ps, cooled it to 1400 K in 9 ps and then to 100 K, and relaxed it. r²SCAN at 500 eV (PAW, Γ point, dipole correction) then relaxed it for up to 12 steps, towards 0.12 eV/Å. Atoms tagged 0 stayed where the potentials put them, and those tagged 2 moved as one body. The undoped stacks' and crystalline oxides' values were calculated beforehand in the DFT code, with the same PAW files. A threshold shift is the vacuum step of a blank, which is the same stack with a layer of HfO₂, less this stack's.", "check_against_measurements": "This method missed its check: for six elements, differences between mean shifts were 0.32 V off, where 0.25 was allowed and predicting no change gives 0.44. That supports a large change's direction, and not its size. The other quantities are unchecked. No measured shift was compared for Ba.", "limits": "There is no silicon channel, gate metal or fixed charge, and the layer was put at the interface by hand. The potentials have no explicit long-range electrostatics. PET-MAD's energies favour large dipoles more than r²SCAN's do, so it probably exaggerates differences between layers. The slab's free faces can set its gap. The melt's height is fixed by an assumed volume for each oxide, which the added thickness mostly repeats.", "note": "This is one small glass. Its step scatters from glass to glass by 0.6 to 1.2 V, depending on the layer, so only the mean of many is a prediction. A state's shares are as the DFT code divides it among the atoms, and another division would give other shares.", "zero_of_the_shifts": "The blank only adds HfO₂ to HfO₂, which should shift nothing, yet its vacuum step lies 0.26 ± 0.05 V from that of the stack with no layer, for an unknown cause. So the zero of these shifts is unsure by about that much, and those from the blank were mostly more negative than the measured ones.", "threshold_shift_of_all_cells_V": {"mean": -1.314, "standard_error": 0.082, "cells": 126, "mean_from_the_stack_with_no_layer": -1.048}, "r2SCAN": {"vacuum_step_hafnia_less_silica_eV": 1.829, "slab_gap_eV": 3.149, "highest_filled_state_shares": {"Si": 0.01, "O": 0.94, "Hf": 0.03, "Ba": 0.03, "Mg": 0.01}, "lowest_empty_state_shares": {"Si": 0.29, "O": 0.69, "Hf": 0.0, "Ba": 0.02, "Mg": 0.0}, "threshold_shift_V": -2.225, "largest_force_left_eV_per_angstrom": 0.073, "dopants": {"Ba": {"effective_coordination_number": 6.23, "oxygen_bond_angstrom": 2.696, "share_of_its_oxygens_on_Si": 0.58, "share_of_its_oxygens_on_Hf": 0.73}, "Mg": {"effective_coordination_number": 4.81, "oxygen_bond_angstrom": 2.047, "share_of_its_oxygens_on_Si": 0.2, "share_of_its_oxygens_on_Hf": 0.9}}, "Si_O_Si_bridges": 40, "oxygens_on_one_Si": 16, "O_O_bonds": 0}, "structure_from_the_learned_potentials": {"cell_angstrom": [10.5, 10.5, 30.0], "elements": "Si O O Si Si Si Si O O Si Si O Si O O O O O O Si O O Si O O O O Si O Si O Si O O O O O O Si O O O Si O Si O Si Si O Si O Si Si O O Si O O O O O O O Si O Si O O O O O O O O O O Hf O O O O O O Hf Hf O Hf Hf Hf Hf O Hf O O Hf Hf Hf O O O O O O Hf Hf O O O O O O O Hf O O Hf O O O O O Hf O Hf O O O O O O O Hf O Hf O Hf Hf O O O Hf O Hf Hf O Ba O O Mg Ba Ba Mg Ba Ba O O O O O Ba", "tags": "1110011111001010100011011001101010001010101110000111001010011011011101011112112112111111121112112111212211211121221112212111221212211211211122111111111111111111", "positions_angstrom": [[8.232, 9.436, 16.149], [3.434, 2.775, 10.512], [1.785, 0.998, 11.249], [3.596, 3.694, 6.57], [5.059, 10.08, 8.39], [8.312, 2.444, 12.18], [3.933, 4.043, 16.857], [2.014, 5.399, 11.12], [8.452, 3.336, 13.516], [5.264, 7.868, 13.141], [6.963, 6.134, 8.157], [6.933, 4.547, 8.448], [0.737, 8.317, 12.055], [4.485, 0.013, 5.18], [4.104, 7.237, 10.089], [4.47, 0.942, 7.694], [9.211, 10.055, 17.336], [0.477, 1.61, 7.837], [4.698, 9.013, 7.242], [1.615, 8.083, 7.029], [4.065, 8.631, 12.287], [10.344, 5.884, 9.277], [4.222, 6.594, 6.523], [1.012, 5.134, 13.764], [7.848, 3.42, 10.875], [10.227, 4.294, 7.179], [6.672, 10.283, 8.556], [0.217, 0.625, 11.177], [7.328, 8.211, 16.809], [5.058, 1.201, 6.177], [2.232, 3.157, 12.706], [3.952, 9.093, 5.778], [10.151, 0.052, 9.726], [4.401, 7.62, 5.242], [2.312, 8.982, 5.82], [0.42, 6.954, 6.956], [4.731, 0.214, 15.493], [8.428, 6.353, 7.455], [4.509, 3.51, 9.622], [5.656, 6.439, 7.265], [1.291, 8.186, 13.556], [4.059, 3.789, 8.118], [2.957, 1.974, 11.825], [0.032, 4.173, 11.389], [7.224, 3.22, 9.398], [4.502, 2.638, 5.726], [7.608, 0.792, 7.658], [0.862, 3.185, 7.654], [8.03, 2.126, 8.529], [5.421, 6.431, 10.503], [1.584, 0.681, 17.807], [0.789, 4.878, 10.121], [9.959, 5.845, 7.695], [2.048, 3.235, 6.554], [4.197, 1.385, 12.653], [10.395, 0.1, 8.091], [6.716, 6.892, 9.574], [1.39, 3.783, 9.081], [3.802, 5.15, 5.922], [4.272, 9.748, 9.796], [5.034, 4.861, 10.436], [8.996, 0.065, 7.228], [3.617, 3.916, 15.275], [3.526, 8.604, 10.762], [0.916, 9.347, 7.83], [1.33, 4.5, 12.374], [5.782, 2.529, 9.609], [0.029, 9.871, 12.209], [6.688, 1.162, 6.342], [1.908, 8.554, 10.869], [2.917, 7.122, 7.438], [7.261, 1.204, 12.415], [1.176, 0.986, 20.405], [6.497, 3.615, 20.228], [9.531, 4.964, 19.468], [6.742, 0.405, 24.82], [3.038, 10.011, 16.59], [4.168, 8.322, 16.579], [8.672, 6.181, 23.18], [6.987, 5.522, 18.427], [2.169, 0.351, 14.951], [9.936, 4.141, 22.439], [0.993, 7.94, 20.527], [10.257, 0.836, 18.536], [0.725, 4.515, 18.251], [1.551, 6.369, 18.356], [8.078, 3.658, 18.786], [5.71, 5.536, 20.01], [0.063, 2.522, 21.413], [5.269, 5.981, 23.69], [9.078, 7.531, 21.061], [5.494, 2.563, 21.903], [8.894, 2.014, 20.07], [3.582, 9.573, 23.648], [7.547, 0.118, 20.291], [10.322, 6.111, 21.822], [7.608, 7.759, 22.474], [3.868, 10.46, 20.957], [10.19, 2.724, 17.959], [9.163, 8.678, 15.043], [6.654, 4.983, 24.664], [9.951, 0.967, 14.919], [0.374, 7.682, 22.944], [5.502, 10.024, 23.63], [5.587, 7.186, 17.191], [6.808, 8.81, 20.786], [7.416, 2.848, 22.731], [6.228, 6.239, 21.836], [6.215, 2.246, 14.84], [3.68, 7.771, 21.404], [1.994, 2.644, 22.565], [3.73, 5.348, 20.033], [2.746, 0.716, 22.393], [6.067, 8.052, 23.8], [5.139, 3.167, 17.415], [2.662, 7.398, 19.612], [3.041, 9.238, 18.912], [6.387, 0.437, 22.013], [4.628, 4.268, 22.667], [4.418, 5.597, 17.03], [3.515, 6.713, 24.192], [2.797, 4.188, 21.456], [3.881, 2.466, 20.618], [5.929, 1.421, 16.893], [8.55, 9.439, 23.092], [9.894, 0.973, 22.535], [6.299, 9.09, 13.373], [8.906, 2.568, 24.77], [9.424, 9.948, 19.98], [1.842, 5.807, 22.158], [4.462, 1.459, 23.217], [3.016, 0.858, 19.36], [6.606, 0.503, 18.699], [8.184, 1.097, 23.651], [5.106, 7.384, 19.091], [10.273, 9.31, 21.791], [8.308, 4.224, 23.865], [4.167, 0.824, 17.795], [1.247, 3.783, 20.248], [10.386, 5.177, 16.557], [2.465, 7.84, 22.948], [1.46, 9.771, 22.696], [0.496, 9.779, 14.765], [5.717, 0.595, 13.844], [1.316, 8.844, 16.325], [5.263, 4.194, 13.527], [5.982, 6.86, 11.963], [4.916, 6.846, 14.294], [4.901, 8.927, 20.306], [1.235, 2.719, 15.356], [9.248, 5.988, 14.443], [8.278, 1.998, 15.171], [8.016, 9.041, 11.371], [2.362, 6.606, 15.534], [7.325, 0.162, 15.596], [9.981, 7.41, 11.72], [7.716, 2.612, 17.113], [2.502, 3.726, 17.585], [9.703, 1.74, 11.664], [9.531, 7.501, 18.448]]}, "structure_after_r2SCAN": {"cell_angstrom": [10.5, 10.5, 30.0], "elements": "Si O O Si Si Si Si O O Si Si O Si O O O O O O Si O O Si O O O O Si O Si O Si O O O O O O Si O O O Si O Si O Si Si O Si O Si Si O O Si O O O O O O O Si O Si O O O O O O O O O O Hf O O O O O O Hf Hf O Hf Hf Hf Hf O Hf O O Hf Hf Hf O O O O O O Hf Hf O O O O O O O Hf O O Hf O O O O O Hf O Hf O O O O O O O Hf O Hf O Hf Hf O O O Hf O Hf Hf O Ba O O Mg Ba Ba Mg Ba Ba O O O O O Ba", "tags": "1110011111001010100011011001101010001010101110000111001010011011011101011112112112111111121112112111212211211121221112212111221212211211211122111111111111111111", "positions_angstrom": [[8.031, 9.702, 15.872], [3.408, 2.873, 10.49], [1.723, 1.124, 11.114], [3.596, 3.694, 6.57], [5.059, 10.08, 8.39], [8.279, 2.575, 12.124], [3.718, 4.347, 16.799], [2.01, 5.452, 11.086], [8.401, 3.504, 13.423], [5.331, 7.959, 13.157], [6.963, 6.134, 8.157], [6.933, 4.547, 8.448], [0.671, 8.418, 11.959], [4.485, 0.013, 5.18], [4.111, 7.263, 10.089], [4.47, 0.942, 7.694], [8.973, 10.353, 17.056], [0.477, 1.61, 7.837], [4.698, 9.013, 7.242], [1.615, 8.083, 7.029], [3.995, 8.519, 12.35], [10.362, 5.903, 9.255], [4.222, 6.594, 6.523], [0.93, 5.249, 13.686], [7.863, 3.545, 10.811], [10.227, 4.294, 7.179], [6.672, 10.283, 8.556], [0.172, 0.736, 11.117], [7.096, 8.53, 16.531], [5.058, 1.201, 6.177], [2.198, 3.228, 12.672], [3.952, 9.093, 5.778], [10.114, 0.076, 9.699], [4.401, 7.62, 5.242], [2.312, 8.982, 5.82], [0.42, 6.954, 6.956], [4.618, 0.384, 15.334], [8.428, 6.353, 7.455], [4.524, 3.547, 9.626], [5.656, 6.439, 7.265], [1.121, 8.241, 13.473], [4.059, 3.789, 8.118], [2.891, 2.047, 11.771], [0.02, 4.227, 11.355], [7.219, 3.236, 9.385], [4.502, 2.638, 5.726], [7.608, 0.792, 7.658], [0.862, 3.185, 7.654], [8.03, 2.126, 8.529], [5.435, 6.47, 10.508], [1.258, 0.974, 17.51], [0.801, 4.903, 10.1], [9.959, 5.845, 7.695], [2.048, 3.235, 6.554], [4.118, 1.376, 12.516], [10.395, 0.1, 8.091], [6.717, 6.915, 9.561], [1.39, 3.783, 9.081], [3.802, 5.15, 5.922], [4.31, 9.745, 9.818], [5.06, 4.902, 10.412], [8.996, 0.065, 7.228], [3.43, 4.161, 15.211], [3.524, 8.61, 10.796], [0.916, 9.347, 7.83], [1.305, 4.57, 12.346], [5.78, 2.542, 9.608], [0.011, 9.996, 12.153], [6.688, 1.162, 6.342], [1.909, 8.644, 10.837], [2.917, 7.122, 7.438], [7.217, 1.351, 12.302], [0.857, 1.46, 20.065], [6.175, 4.097, 19.957], [9.187, 5.296, 19.157], [6.435, 0.853, 24.524], [2.826, 10.258, 16.377], [3.87, 8.55, 16.241], [8.365, 6.63, 22.883], [6.693, 5.931, 18.078], [2.011, 0.53, 14.658], [9.629, 4.589, 22.142], [0.742, 8.466, 20.215], [9.965, 1.204, 18.259], [0.414, 4.856, 18.029], [1.25, 6.713, 18.166], [7.68, 4.074, 18.523], [5.394, 6.038, 19.702], [-0.272, 2.97, 21.116], [4.963, 6.43, 23.393], [8.791, 7.95, 20.763], [5.184, 3.025, 21.614], [8.55, 2.432, 19.766], [3.276, 10.021, 23.351], [7.234, 0.524, 20.024], [10.008, 6.55, 21.57], [7.302, 8.208, 22.177], [3.539, 10.942, 20.617], [9.992, 3.063, 17.624], [8.943, 8.937, 14.75], [6.347, 5.431, 24.367], [9.794, 1.197, 14.702], [0.067, 8.131, 22.647], [5.195, 10.472, 23.333], [5.367, 7.468, 16.822], [6.497, 9.242, 20.518], [7.109, 3.296, 22.434], [5.927, 6.686, 21.532], [6.033, 2.5, 14.656], [3.393, 8.253, 21.101], [1.687, 3.093, 22.268], [3.432, 5.831, 19.793], [2.439, 1.165, 22.096], [5.761, 8.5, 23.503], [5.013, 3.545, 17.303], [2.392, 7.838, 19.334], [2.871, 9.669, 18.562], [6.08, 0.885, 21.716], [4.321, 4.717, 22.37], [4.113, 5.913, 16.956], [3.209, 7.161, 23.895], [2.496, 4.642, 21.192], [3.57, 2.933, 20.312], [5.651, 1.741, 16.693], [8.244, 9.887, 22.795], [9.588, 1.421, 22.238], [6.26, 9.264, 13.194], [8.6, 3.017, 24.473], [9.103, 10.365, 19.707], [1.536, 6.256, 21.861], [4.156, 1.907, 22.92], [2.692, 1.374, 19.038], [6.173, 0.768, 18.46], [7.877, 1.546, 23.354], [4.87, 7.82, 18.748], [9.972, 9.758, 21.515], [8.001, 4.672, 23.568], [3.74, 1.379, 17.38], [0.924, 4.239, 20.0], [10.158, 5.549, 16.294], [2.159, 8.289, 22.651], [1.154, 10.22, 22.399], [0.313, 10.002, 14.562], [5.661, 0.757, 13.74], [1.061, 9.121, 16.163], [5.087, 4.405, 13.506], [5.969, 6.89, 11.982], [5.272, 7.024, 14.445], [4.61, 9.42, 19.91], [1.106, 2.889, 15.299], [9.102, 6.203, 14.126], [8.148, 2.25, 15.072], [7.97, 9.284, 11.3], [2.034, 6.806, 15.512], [7.162, 0.449, 15.319], [9.903, 7.581, 11.515], [7.486, 2.827, 16.936], [2.283, 4.012, 17.518], [9.642, 1.838, 11.562], [9.273, 7.879, 18.191]]}, "run_times": ["melt and quench of 2 cells with the learned potential PET-MAD, 64 runs (160 atoms): 1,938 to 5,224 s each on 4 vCPUs (AMD EPYC, Intel Xeon).", "r²SCAN relaxation, 127 runs (160 atoms): 118 to 1,087 s each on 16 vCPUs (AMD EPYC, Intel Xeon).", "HSE06 single point, 4 runs (160 atoms): 480 to 941 s each on 16 vCPUs (AMD EPYC, Intel Xeon)."]}